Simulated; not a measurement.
{"formula": "ScGaO3", "space_group": "P6_3cm", "property": "electric field gradients and quadrupole couplings", "method": {"name": "r²SCAN", "program": "our DFT code", "known_error": "In our tests on 74 crystals, 83 quadrupole couplings of various elements lay typically 10% from the measured ones, and within 25% four times in five, though small ones can be far off."}, "notes": ["The gradients are for atoms at rest. Vzz is the tensor's principal value of largest size. A coupling is the size of eQVzz/h, for the isotope's tabulated quadrupole moment Q (Stone, IAEA, INDC(NDS)-0833, 2021). A site's number counts its element's sites in the structure's order.", "The remaining notes are on the crystal's structure and ground state.", "The gap in r²SCAN is typically 20 to 30% too narrow, by our tests."], "caution": "The crystal's structure or ground state is in some doubt; see the notes after the results.", "structure": {"cell": {"a": 5.719, "c": 11.507}, "sites": [["Sc", "2a", 0, 0, 0], ["Sc", "4b", "1/3", "2/3", 0.0386], ["Ga", "6c", 0.3339, 0, 0.2731], ["O", "2a", 0, 0, 0.2988], ["O", "4b", "1/3", "2/3", 0.2519], ["O", "6c", 0.306, 0, 0.106], ["O", "6c", 0.3611, 0, 0.438]], "relaxed_in": "r²SCAN", "starting_structure": "a calculated one from the Materials Project"}, "values": {"sites": {"Sc1": {"Vzz_1e21_V_per_m2": 1.3, "asymmetry": 0.0, "isotope": "45Sc", "quadrupole_coupling_size_MHz": 6.9, "highest_NQR_line_MHz": 1.48}, "Sc2": {"Vzz_1e21_V_per_m2": 3.51, "asymmetry": 0.0, "isotope": "45Sc", "quadrupole_coupling_size_MHz": 18.7, "highest_NQR_line_MHz": 4.0}, "Ga": {"Vzz_1e21_V_per_m2": -7.49, "asymmetry": 0.07, "Vzz_axis": "along c (towards a neighbouring O)", "isotope": "69Ga", "quadrupole_coupling_size_MHz": 31.0, "highest_NQR_line_MHz": 15.5}, "O1": {"Vzz_1e21_V_per_m2": -7.54, "asymmetry": 0.0, "isotope": "17O", "quadrupole_coupling_size_MHz": 4.67, "highest_NQR_line_MHz": 1.4}, "O2": {"Vzz_1e21_V_per_m2": -8.26, "asymmetry": 0.0, "isotope": "17O", "quadrupole_coupling_size_MHz": 5.11, "highest_NQR_line_MHz": 1.53}, "O3": {"Vzz_1e21_V_per_m2": 3.27, "asymmetry": 0.32, "isotope": "17O", "quadrupole_coupling_size_MHz": 2.02, "highest_NQR_line_MHz": 0.595}, "O4": {"Vzz_1e21_V_per_m2": 3.86, "asymmetry": 0.23, "isotope": "17O", "quadrupole_coupling_size_MHz": 2.39, "highest_NQR_line_MHz": 0.709}}}, "ground_state": {"method": "r²SCAN", "program": "our DFT code", "energy_above_hull_meV_per_atom": 0, "magnetic_order": "none"}, "notes_on_the_results": {"notes": ["Among the atoms of Ga, Vzz lies along 6 different directions.", "By Löwdin's projections, Ga's p orbital along the axis of Vzz holds 0.47 electrons, and the two across it 0.41 each on average. These counts move charge from anions to cations, so they compare only between sites with like neighbours, and to about 0.03 electron. In our tests an imbalance of under 0.2 electron followed the gradient poorly.", "The remaining notes are on the crystal's structure and ground state.", "Only estimates put some other structures of this formula higher, so one may still be lower. They rest partly on a stored DFT result in VASP's r²SCAN, shifted by a fit to the scale of our DFT code's r²SCAN, and partly on a structure that a learned potential relaxed, and DFT didn't."]}, "run_times": {"this_property": ["Our DFT code, r²SCAN single point with electric field gradients (30 atoms, 196 k-points): 12 s on 16 vCPUs (AMD EPYC).", "Our DFT code, r²SCAN single point (30 atoms, 196 k-points): 15 s on 16 vCPUs (AMD EPYC).", "Together these used 7.2 vCPU-minutes."]}}